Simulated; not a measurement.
{"formula": "Sr3Zn8", "space_group": "Immm", "property": "Bader charges", "method": {"name": "r²SCAN, with Bader's analysis of the density", "program": "our DFT code", "known_error": "In our tests on over 100 crystals, our DFT code's and VASP's mean charges of an element differed by 0.01 e in the median, and by about 0.3 e at most, in perchlorates, where our DFT code's match a calculation with all the electrons."}, "notes": ["Sites are numbered by element in the order of the structure's list, and are given only where an element's atoms differ by 0.05 e or more.", "A Bader charge is not an oxidation state: in a salt it's usually smaller, and in an alloy it also counts how the atoms share the space.", "Our own script averages the atoms' charges, and gives any maximum of the density on a bond between two like atoms of a non-metal or metalloid to those atoms.", "Electrons between the atoms, as in an electride, count as an atom's unless the density has a maximum there."], "values": {"mean_charges_e": {"Sr": 1.36, "Zn": -0.51}, "charges_of_unlike_sites_e": {"Zn1": -0.27, "Zn2": -0.68, "Zn3": -0.62, "Zn4": -0.48}, "mean_basin_volumes_Å3": {"Sr": 20.4, "Zn": 23.8}}, "structure": {"cell": {"a": 4.365, "b": 4.416, "c": 26.056}, "sites": [["Sr", "2a", 0, 0, 0], ["Sr", "4j", 0.5, 0, 0.3493], ["Zn", "4i", 0, 0, 0.2494], ["Zn", "4i", 0, 0, 0.4498], ["Zn", "4j", 0.5, 0, 0.1006], ["Zn", "4j", 0.5, 0, 0.1993]], "relaxed_in": "r²SCAN", "starting_structure": "a calculated one from the Alexandria database"}, "ground_state": {"method": "r²SCAN", "program": "our DFT code", "energy_above_hull_meV_per_atom": 6, "magnetic_order": "none"}, "run_times": {"this_property": ["Our DFT code, r²SCAN single point with Bader charges (11 atoms, 400 k-points): 14 s on 16 vCPUs (AMD EPYC)."]}}